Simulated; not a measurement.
{"formula": "Ba2CaO2F2", "space_group": "I4/mmm", "property": "relaxed structure and formation energy", "method": {"name": "r²SCAN", "program": "dft", "known_error": "On oxides and halides in our tests, it missed measured formation enthalpies by 0.07 eV per atom and volumes by 1% on average. Its competing phases and elements may have used any of our builds. Put on one zero, their energies agreed within 0.13 meV per atom in nine of ten, but about one magnetic run in fifty ended in another state."}, "notes": ["A learned potential took the relaxation's first steps, and DFT finished it. No distortion of lower symmetry was looked for, except any that an order of spins or orbitals brings, so the crystal may be unstable against one.", "The hull is built from a list of measured and predicted phases of these elements, in the same method. Most of those were relaxed by a learned potential and then loosely by DFT, which in a few left the potential's cell as it was.", "The formation energy is relative to bcc Ba, fcc Ca, O₂ molecules and F₂ molecules.", "Our list of phases has no other structure of this formula, so none was compared.", "The gap in r²SCAN is typically 20 to 30% too narrow, by our tests."], "structure": {"cell": {"a": 4.445, "c": 13.334}, "sites": [["Ba", "4e", 0, 0, 0.3749], ["Ca", "2a", 0, 0, 0], ["O", "4c", 0, 0.5, 0], ["F", "4e", 0, 0, 0.1795]], "relaxed_in": "r²SCAN", "before_relaxation": {"source": "a calculated one from the Alexandria database", "space_group": "I4/mmm", "cell": {"a": 4.497, "c": 13.534}, "sites": [["Ba", "4e", 0, 0, 0.3749], ["Ca", "2a", 0, 0, 0], ["O", "4c", 0, 0.5, 0], ["F", "4e", 0, 0, 0.1802]]}}, "values": {"formation_energy_eV_per_atom": -3.405, "energy_above_hull_meV_per_atom": 96, "cohesive_energy_eV_per_atom": 5.35, "band_gap_eV": 3.28, "gap_is_direct": true, "least_direct_gap_eV": 3.28, "density_g_per_cm3": 4.85, "volume_Å3_per_atom": 18.82, "magnetic_order": "none", "dimensions_of_bonding": 3, "is_polar": false, "nearest_neighbours_Å": {"Ca–O": 2.22, "Ca–F": 2.39, "Ba–F": 2.61}, "neighbours": {"Ba": "5 F (1 at 2.61 and 4 at 3.23 Å) and 4 O at 2.78 Å", "Ca": "4 O at 2.22 Å and 2 F at 2.39 Å [CaO₄F₂ octahedron]", "O": "2 Ca at 2.22 Å (180° apart) and 4 Ba at 2.78 Å", "F": "1 Ca at 2.39 Å and 5 Ba (1 at 2.61 and 4 at 3.23 Å)"}, "shortest_distances_of_other_pairs_Å": {"Ba–Ba": 3.34, "Ba–Ca": 3.56}, "lowest_mixture_of_other_formulas": [{"formula": "BaF2", "space_group": "Fm-3m", "share_of_atoms": 0.429, "formation_energy_eV_per_atom": -4.183, "structure_is_from": "the Materials Project"}, {"formula": "BaO", "space_group": "Fm-3m", "share_of_atoms": 0.286, "formation_energy_eV_per_atom": -2.759, "structure_is_from": "the Materials Project"}, {"formula": "CaO", "space_group": "Fm-3m", "share_of_atoms": 0.286, "formation_energy_eV_per_atom": -3.219, "structure_is_from": "the Materials Project"}], "energy_above_that_mixture_meV_per_atom": 96}, "notes_on_the_results": {"notes": ["Through its 4 O and 5 F, Ba shares faces with 5 Ba and 4 Ca, edges with 4 Ba, and corners with 8 Ba and 1 Ca. Through its 4 O and 2 F, Ca shares faces with 8 Ba, and corners with 2 Ba and 4 Ca (Ca–O–Ca 180°).", "No moments survive from a start with parallel spins.", "The band gap is direct, at Γ. The valence bands are as high at the zone-boundary point k = (0, 0, 1), to within 0.01 eV. Here k is in the reciprocal axes of the conventional cell."]}, "run_times": {"relaxation_and_ground_state": ["The learned potential PET-MAD, first guess at the structure, which DFT may not use (7 atoms): 11 s on 4 vCPUs (AMD EPYC).", "r²SCAN single point, 2 runs (7 atoms): 7 s (75 k-points, spin-polarised) and 8 s (288 k-points) on 4 vCPUs (AMD EPYC).", "r²SCAN relaxation (7 atoms, 75 k-points, 6 steps): 10 s on 4 vCPUs (AMD EPYC).", "r²SCAN single point with band energies, 2 runs (7 atoms, 75 k-points): 6 s (bands at 6 k-points) and 11 s (bands at 54 k-points) on 4 vCPUs (AMD EPYC).", "Together these used 3.5 vCPU-minutes."]}}